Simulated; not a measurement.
{"formula": "NiBiAs", "space_group": "P2_1/c", "property": "optical response and colour of a metal", "method": {"name": "r²SCAN", "program": "dft", "known_error": "In our tests on 21 metals, its reflectance near 633 nm missed the measured one by 4 percentage points in the median, but by 19 to 28 in copper, TiN and AuAl₂, and in an earlier test by 38 in VN."}, "notes": ["The spectrum is that of independent particles, without local fields or spin–orbit coupling. The free electrons' damping isn't calculated, but taken as 0.1 eV. The transitions between bands are smeared by 0.1 eV, and their lifetimes, which would smooth peaks and dips, are left out.", "A reflectance is a flat surface's at normal incidence, and the colour is that of its mirror reflection in daylight. They and ε are means over polarisations. The film is free-standing and has that mean ε, and the sunlight is AM1.5G. The sphere is far smaller than the wavelength, and a value for a range is a mean over photon energy.", "The lowest plasmon is taken as the first energy at which ε₁ rises through zero with an ε₂ under 2, or under 5 if that zero is sharp. The strongest peak of energy loss can lie far higher. Over 8 eV ε₁ often grazes zero, so the plasmon can be many eV wide, and another zero could have counted. Its energy hasn't been tested against measurement."], "structure": {"cell": {"a": 6.443, "b": 6.315, "c": 6.469, "beta": 115.62}, "sites": [["Ni", "4e", 0.1947, 0.0206, 0.1994], ["Bi", "4e", 0.3476, 0.6363, 0.1333], ["As", "4e", 0.1472, 0.1412, 0.8364]], "relaxed_in": "r²SCAN", "starting_structure": "a calculated one from the Alexandria database"}, "values": {"unscreened_plasma_energy_of_free_electrons_eV": 4.17, "least_unscreened_plasma_energy_over_polarisations_eV": 3.96, "polarisation_of_plasmon_and_onset": "none, as they are those of the mean ε", "lowest_plasmon_eV": 17.64, "interband_onset_eV": null, "reflectance_percent": {"450 nm": 62, "550 nm": 61, "633 nm": 61, "650 nm": 61}, "permittivity_at_633_nm": {"ε1": 1.3, "ε2": 33}, "interband_ε2": {"0.5 eV": 63, "0.75 eV": 49, "1 eV": 34, "1.25 eV": 31, "1.5 eV": 32, "2 eV": 32, "3 eV": 20, "5 eV": 7.2}, "colour_CIELAB": {"L*": 82, "a*": 0, "b*": -1, "C*": 1}, "sunlight_absorbed_by_an_opaque_piece_percent": 38, "daylight_through_a_10_nm_film_percent": 14, "width_of_hyperbolic_range_eV": 0.0, "absorption_of_a_small_sphere_in_water_um2_per_um3": {"400 to 700 nm": 10, "700 to 1350 nm": 4.1}, "mean_interband_ε2_from_800_to_2500_nm": 40}, "ground_state": {"method": "r²SCAN", "program": "dft", "energy_above_hull_meV_per_atom": 83, "magnetic_order": "none"}, "notes_on_the_results": {"notes": ["The free electrons' plasma energy is 4.17 eV (4.3 along b, 4.2 nearly perpendicular to the bc plane and 4.0 at 4° from c). The mean ε₁ first rises through zero at 1.07 eV, but with an ε₂ of 34 that is too damped to count as a plasmon. The lowest zero that is sharp, or has little loss, is the plasmon at 17.64 eV.", "The mean ε₂ of the transitions between bands is already over 1 at 0.3 eV, the lowest energy that is looked at, so no onset is given. A clear window, in which it stays under 1 just above the plasmon, is looked for only where the plasmon lies under 5 eV.", "At 633 nm, by axis, ε is −1.4 + 32i along b, −0.04 + 35i at 8° from a and 5.3 + 32i nearly perpendicular to the ab plane. Depending on the polarisation, the reflectance runs from 59 to 62%, a contrast of 4 points by the unrounded values.", "The absorption of a small sphere of it in water has no strong, clear peak between 0.5 and 5 eV, but rises to 74 μm² per μm³ by 5 eV. The sphere's plasmon needs ε₁ near −3.5 and a small ε₂.", "From 1.79 eV to 2.43 eV, ε₁ is negative for one polarisation and positive for another, and that is the widest of several such stretches. But to count as hyperbolic it has to be larger in size than ε₂ in both, and no such range is 0.05 eV wide. Within that stretch it comes nearest at 2.12 eV, where ε is −2.8 + 31i along b and 2.7 + 30i nearly perpendicular to the ab plane."]}, "run_times": {"this_property": ["r²SCAN single point with independent-particle optics (12 atoms, 256 k-points, 64-point k-mesh for the optics, 187 bands, k·p interpolation between the k-points): 40 s on 16 vCPUs (AMD EPYC)."]}}